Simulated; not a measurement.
{"formula": "Ba3ScBi3", "space_group": "P2_1/c", "property": "surface energy and band edges", "of": {"face": "(0 0 1)", "termination": "Ba, with Bi at 0.88 Å beneath it as cut"}, "method": {"name": "r²SCAN+rVV10 on a slab, with HSE06 for the band edges that are marked so", "program": "dft", "known_error": "In our tests on ten faces, ionisation energies were on average 0.4 eV off in HSE06 and 0.8 in r²SCAN, and up to 1.1 and 1.7 too low (MgO), and seven faces' affinities 0.3 and 0.4 eV off on average, and up to 0.9 and 1.2; the surface energy is untested."}, "notes": ["The slab is bare and stoichiometric. A learned potential (PET-OMat) chose its cut and starting positions, from which r²SCAN+rVV10 relaxed it, with its middle held. A reconstruction may have been missed.", "The remaining notes are on the crystal's structure and ground state.", "Without spin–orbit coupling, the gap in r²SCAN+rVV10 of a compound of Pb, Bi or Po can be far wider than the real one, as it is in PbTe and Bi₂Te₃.", "With spin–orbit coupling a gap in r²SCAN+rVV10 is usually too narrow, so it needn't be nearer the real one than the gap without."], "caution": "The crystal's structure or ground state is in some doubt; see the notes after the results.", "structure": {"cell": {"a": 9.885, "b": 8.745, "c": 13.877, "beta": 99.38}, "sites": [["Ba", "4e", 0.0954, 0.2365, 0.0834], ["Ba", "4e", 0.2171, 0.7378, 0.2239], ["Ba", "4e", 0.4024, 0.1798, 0.8819], ["Sc", "4e", 0.3231, 0.5803, 0.9624], ["Bi", "4e", 0.1034, 0.0746, 0.3406], ["Bi", "4e", 0.2458, 0.6091, 0.4938], ["Bi", "4e", 0.4373, 0.0807, 0.6401]], "relaxed_in": "r²SCAN+rVV10", "starting_structure": "a guess, made by putting other elements into another crystal's structure, and relaxing or resizing it with learned potentials", "slab": {"atoms": 56, "thickness_A": 27.4, "surface_cell": {"a": 8.74, "b": 9.89, "gamma": 90.0}}}, "values": {"surface_energy_J_per_m2": 0.51, "ionisation_energy_eV": 3.11, "electron_affinity_eV": 1.91, "ionisation_energy_hse06_eV": 3.17, "electron_affinity_hse06_eV": 1.69, "gap_at_face_eV": 1.2, "tensile_surface_stress_averaged_over_directions_N_per_m": 0.1, "outer_atoms_move_out_from_slab_middle_A": {"Ba": -0.12}}, "ground_state": {"method": "r²SCAN+rVV10", "program": "dft", "energy_above_hull_meV_per_atom": 0, "magnetic_order": "none"}, "notes_on_the_results": {"notes": ["The cut breaks 11.6 Ba–Bi (3.54 to 3.96 Å) bonds per nm², besides 4.6 Ba–Ba (4.40 to 4.49 Å) and 2.3 Ba–Sc (3.67 Å) contacts, for the two new faces together.", "The values leave out spin–orbit coupling, which takes the crystal's gap from 1.20 to 0.99 eV, and can move both band edges.", "The remaining notes are on the crystal's structure and ground state.", "The ground state's band edges weren't searched for again with spin–orbit coupling, so its gap with that may be too wide."]}, "run_times": {"this_property": ["The learned potential PET-OMat, first guess at the structure, which DFT may not use (28 atoms): 15 s on 4 vCPUs (AMD EPYC).", "The learned potential PET-OMat, screening and relaxations of candidate slabs, 3 runs (at most 128 atoms): from 56 s (1 face) to 6.6 min (14 faces) on 16 vCPUs, summing to 9.4 min.", "r²SCAN+rVV10 relaxation in a fixed cell, 8 runs (cell with vacuum): from 34 s (28 atoms, 4 k-points, 5 steps) to 4.3 min (84 atoms, 6 k-points, 6 steps) on 16 vCPUs, summing to 13 min.", "r²SCAN+rVV10 single point, 14 runs: from 8 s (28 atoms, 18 k-points) to 2.4 min (84 atoms, 9 k-points, cell with vacuum) on 16 vCPUs, summing to 11 min.", "r²SCAN+rVV10 single point with band energies, 6 runs: from 12 s (28 atoms, 18 k-points, bands at 1 k-point) to 8.7 min (84 atoms, 9 k-points, bands at 14 k-points, cell with vacuum) on 16 vCPUs, summing to 23 min.", "HSE06 single point with band energies (28 atoms, 4 k-points, bands at 3 k-points): 37 s on 32 vCPUs (Intel Xeon).", "HSE06 single point, 3 runs (cell with vacuum): from 67 s (28 atoms, 4 k-points) to 5.6 min (56 atoms, 4 k-points) on 16 vCPUs, summing to 9.6 min.", "Together these used 18 vCPU-hours.", "These runs were for 4 cuts of its faces together."]}}